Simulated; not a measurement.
{"formula": "Cu6NbVTe8", "space_group": "P-42m", "property": "band gap under pressure", "method": {"name": "r²SCAN+rVV10, from cells of slightly less and more volume with the shape and atoms relaxed, at 0 K", "program": "dft", "known_error": "In our tests of r²SCAN on nine mostly stiff crystals without moments, the gap's dE/d ln V was on average 1.0 eV from the measured one and its dE/dP 7 meV per GPa, though a soft crystal's error per GPa can be many times that."}, "notes": ["The slopes leave out spin–orbit coupling, which can change them.", "The remaining notes are on the crystal's structure and ground state.", "r²SCAN+rVV10 puts Cu's and Ag's filled d levels too high, so such a compound's gap is typically 0.6 to 1.1 eV too narrow, and can close."], "caution": "Some of these results are doubtful; see the notes after them.", "values": {"gap_slope_with_pressure_meV_per_GPa": -7.0, "gap_slope_with_log_volume_eV": 0.27, "least_direct_gap_slope_with_log_volume_eV": null, "hydrostatic_bulk_modulus_GPa": 37.8}, "structure": {"cell": {"a": 5.877, "c": 11.739}, "sites": [["Cu", "2e", 0.5, 0, 0], ["Cu", "2f", 0.5, 0, 0.5], ["Cu", "2g", 0, 0, 0.2506], ["Nb", "1a", 0, 0, 0], ["V", "1c", 0, 0, 0.5], ["Te", "4n", 0.252, 0.252, 0.3745], ["Te", "4n", 0.2606, 0.2606, 0.8691]], "relaxed_in": "r²SCAN+rVV10", "starting_structure": "a guess, made by putting other elements into another crystal's structure, and relaxing or resizing it with learned potentials"}, "ground_state": {"method": "r²SCAN+rVV10", "program": "dft", "energy_above_hull_meV_per_atom": 0, "band_gap_eV": 0.8, "band_gap_with_spin_orbit_eV": 0.72, "magnetic_order": "none"}, "notes_on_the_results": {"notes": ["With 2% less and more volume (steps of 0.02 in ln V), and the shape and atoms relaxed, the pressure changes by +0.79 and −0.72 GPa, which is a bulk modulus of 37.8 GPa. Each 1% of volume changes a by 0.33% and c by 0.33%.", "The r²SCAN+rVV10 gap changes by −7 meV when squeezed and by +4 meV when stretched, so dE/d ln V is 0.27 eV and dE/dP is −7.0 meV per GPa.", "The least direct gap is given no slope, since the cell folds the bands of a smaller one.", "A slope of under 1 eV in the volume is within the method's error, so even its sign is unsure."]}, "run_times": {"this_property": ["r²SCAN+rVV10 relaxation in a fixed cell, 5 runs (16 atoms, 100 k-points): from 17 s (1 step) to 38 s (3 steps) on 16 vCPUs (AMD EPYC), summing to 2.0 min.", "r²SCAN+rVV10 single point with band energies, 3 runs (16 atoms, 64 k-points, bands at 47 k-points): 20 to 42 s each on 16 vCPUs, summing to 85 s.", "Together these used 55 vCPU-minutes."]}}